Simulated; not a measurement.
{"formula": "Sr2ScTaO6", "space_group": "Fm-3m", "property": "effective masses", "method": {"name": "r²SCAN without spin–orbit coupling or phonons, as the bare bands' conductivity masses, averaged over each edge's carriers at 300 K", "program": "The DFT code and BoltzTraP2 26.3.1", "known_error": "In our tests against HSE06 with spin–orbit coupling, r²SCAN's mean masses were 8% off for the electrons of 12 semiconductors and 13% off for the holes of nine, which were mostly too light."}, "notes": ["The distance to the next band is the least at one k-point, among the states within 0.1 eV of the edge.", "Spin–orbit coupling on its heavy atoms can change the masses markedly.", "The remaining notes are on the crystal's structure and ground state.", "In a wide-gap oxide of Ti, V, Nb, Ta, Mo or W, the gap in r²SCAN is typically 0 to 15% below the measured edge of absorption, by our tests."], "caution": "The crystal's structure or ground state is in some doubt; see the notes after the results.", "structure": {"cell": {"a": 8.093}, "sites": [["Sr", "8c", 0.25, 0.25, 0.25], ["Sc", "4a", 0, 0, 0], ["Ta", "4b", 0.5, 0.5, 0.5], ["O", "24e", 0.2558, 0, 0]], "relaxed_in": "r²SCAN", "starting_structure": "a guess, made by putting other elements into a known structure and scaling its cell"}, "values": {"electron_mass_mₑ": 0.63, "electron_density_of_states_mass_mₑ": 1.9, "effective_density_of_conduction_states_at_300_K_per_cm3": 6.3e+19, "conduction_bottom_at": "Γ", "distance_to_the_next_conduction_band_eV": 0.0, "hole_mass_mₑ": 2.0, "hole_density_of_states_mass_mₑ": 5.8, "effective_density_of_valence_states_at_300_K_per_cm3": 3.5e+20, "valence_top_at": "Γ", "distance_to_the_next_valence_band_eV": 0.0}, "ground_state": {"method": "r²SCAN", "program": "dft", "energy_above_hull_meV_per_atom": 20, "magnetic_order": "none"}, "notes_on_the_results": {"notes": ["Three bands meet at the conduction bottom, to within 5 meV.", "Three bands meet at the valence top, to within 5 meV.", "The remaining notes are on the crystal's structure and ground state.", "The crystal lies 20 meV per atom above another structure of this formula, one from the Materials Project in space group P2_1/c."]}, "run_times": {"this_property": ["r²SCAN single point with band energies, 4 runs (10 atoms, 4×4×4 k-mesh): from 5 s (bands at 20 k-points) to 11 s (bands at 158 k-points) on 4 vCPUs (AMD EPYC), summing to 34 s.", "r²SCAN single point with band energies, 2 runs (10 atoms, 4×4×4 k-mesh, bands at 320 k-points): 8 to 9 s each on 16 vCPUs (AMD EPYC).", "BoltzTraP2, band interpolation and Boltzmann transport (10 atoms, 9 bands, 347 irreducible k-points): 16 s on 4 vCPUs (AMD EPYC).", "Together these used 7.9 vCPU-minutes."]}}